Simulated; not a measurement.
{"formula": "LiAu3Sn4", "space_group": "P6_3mc", "property": "electric field gradients and quadrupole couplings", "method": {"name": "r²SCAN", "program": "dft", "known_error": "These runs use's own PAW data, which differ from the ground state's."}, "notes": ["The gradients are for atoms at rest. Vzz is the tensor's principal value of largest size. A coupling is the size of eQVzz/h, for the isotope's tabulated quadrupole moment Q (Stone, IAEA, INDC(NDS)-0833, 2021). A site's number counts its element's sites in the structure's order.", "Spin–orbit coupling is left out, which can move the gradients at and beside Au and Sn. In our tests it moved some heavy elements' by next to nothing, and Bi's in Bi₂Se₃ by over half."], "caution": "Some of these results are doubtful; see the notes after them.", "structure": {"cell": {"a": 4.521, "c": 20.718}, "sites": [["Li", "2b", "1/3", "2/3", 0], ["Au", "2a", 0, 0, 0.0485], ["Au", "2b", "1/3", "2/3", 0.7283], ["Au", "2b", "1/3", "2/3", 0.8681], ["Sn", "2a", 0, 0, 0.1833], ["Sn", "2a", 0, 0, 0.4176], ["Sn", "2b", "1/3", "2/3", 0.3061], ["Sn", "2b", "1/3", "2/3", 0.5873]], "relaxed_in": "r²SCAN", "starting_structure": "a measured one from the Crystallography Open Database"}, "values": {"sites": {"Li": {"Vzz_1e21_V_per_m2": -0.02}, "Au1": {"Vzz_1e21_V_per_m2": -6.82, "asymmetry": 0.0, "Vzz_axis": "along c (towards a neighbouring Sn)", "isotope": "197Au", "quadrupole_coupling_size_MHz": 90.2, "highest_NQR_line_MHz": 45.1}, "Au2": {"Vzz_1e21_V_per_m2": -4.99, "asymmetry": 0.0, "Vzz_axis": "along c (along its bonds to Au and Sn)", "isotope": "197Au", "quadrupole_coupling_size_MHz": 66.1, "highest_NQR_line_MHz": 33.0}, "Au3": {"Vzz_1e21_V_per_m2": 1.37, "asymmetry": 0.0, "Vzz_axis": "along c (along its bonds to Au and Li)", "isotope": "197Au", "quadrupole_coupling_size_MHz": 18.1, "highest_NQR_line_MHz": 9.04}, "Sn1": {"Vzz_1e21_V_per_m2": -3.17, "asymmetry": 0.0}, "Sn2": {"Vzz_1e21_V_per_m2": -6.65, "asymmetry": 0.0}, "Sn3": {"Vzz_1e21_V_per_m2": 8.18, "asymmetry": 0.0}, "Sn4": {"Vzz_1e21_V_per_m2": 12.8, "asymmetry": 0.0}}}, "ground_state": {"method": "r²SCAN", "program": "dft", "energy_above_hull_meV_per_atom": 0, "magnetic_order": "none"}, "notes_on_the_results": {"notes": ["By Löwdin's projections in the DFT code, Au1's d orbitals hold 9.63 electrons, and dxy + dx²−y² − (dxz + dyz)/2 − dz² is +0.06, with z along the axis of Vzz; Au2's d orbitals hold 9.62 electrons, and dxy + dx²−y² − (dxz + dyz)/2 − dz² is 0.00, with z along the axis of Vzz; Au3's d orbitals hold 9.61 electrons, and dxy + dx²−y² − (dxz + dyz)/2 − dz² is −0.06, with z along the axis of Vzz. These counts move charge from anions to cations, so they compare only between sites with like neighbours, and to about 0.03 electron. A positive imbalance makes Vzz more positive, but uneven p orbitals, which aren't counted, often outweigh it.", "The gradient at Au1, Au2 and Au3 is less sure than the known error says. Those of linear gold(I) were 11 to 38% too small, and those of square-planar gold(III) up to 1.9 mm/s off, most of all where the measured one is near zero.", "At Li, Sn1, Sn2, Sn3 and Sn4, a coarser mesh of k-points may change the gradient by up to a quarter, or by 0.04 × 10²¹ V/m² where it is small.", "At Li the asymmetry comes out as 0.00, and 7Li's coupling and highest NQR line as 0.019 and 0.01 MHz. Only Vzz is given as a value, and it shows only that the gradient is near zero, since in a metal so small a one may be mostly the k-mesh's noise."]}, "run_times": {"this_property": ["r²SCAN single point with electric field gradients (16 atoms, 588 k-points): 82 s on 4 vCPUs (Intel Xeon).", "r²SCAN single point with electric field gradients on a coarser k-mesh as a check (16 atoms, 363 k-points): 72 s on 4 vCPUs (Intel Xeon).", "r²SCAN single point (16 atoms, 363 k-points): 27 s on 16 vCPUs (AMD EPYC).", "Together these used 17 vCPU-minutes."]}}